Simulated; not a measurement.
{"formula": "TaW", "space_group": "Imma", "property": "optical response and colour of a metal", "method": {"name": "r²SCAN", "program": "dft", "known_error": "In our tests on 21 metals, its reflectance near 633 nm missed the measured one by 4 percentage points in the median, but by 19 to 28 in copper, TiN and AuAl₂, and in an earlier test by 38 in VN."}, "notes": ["The spectrum is that of independent particles, without local fields or spin–orbit coupling. The free electrons' damping isn't calculated, but taken as 0.1 eV. The transitions between bands are smeared by 0.1 eV, and their lifetimes, which would smooth peaks and dips, are left out.", "A reflectance is a flat surface's at normal incidence, and the colour is that of its mirror reflection in daylight. They and ε are means over polarisations. The film is free-standing and has that mean ε, and the sunlight is AM1.5G. The sphere is far smaller than the wavelength, and a value for a range is a mean over photon energy.", "The lowest plasmon is taken as the first energy at which ε₁ rises through zero with an ε₂ under 2, or under 5 if that zero is sharp. The strongest peak of energy loss can lie far higher. Over 8 eV ε₁ often grazes zero, so the plasmon can be many eV wide, and another zero could have counted. Its energy hasn't been tested against measurement."], "structure": {"cell": {"a": 3.219, "b": 4.527, "c": 9.244}, "sites": [["Ta", "4e", 0, 0.25, 0.12], ["W", "4e", 0, 0.25, 0.6306]], "relaxed_in": "r²SCAN", "starting_structure": "a calculated one from the Open Quantum Materials Database"}, "values": {"unscreened_plasma_energy_of_free_electrons_eV": 6.64, "least_unscreened_plasma_energy_over_polarisations_eV": 5.73, "polarisation_of_plasmon_and_onset": "along a", "lowest_plasmon_eV": 21.66, "interband_onset_eV": null, "reflectance_percent": {"450 nm": 51, "550 nm": 53, "633 nm": 56, "650 nm": 56}, "permittivity_at_633_nm": {"ε1": -1.2, "ε2": 21}, "interband_ε2": {"0.5 eV": 26, "0.75 eV": 34, "1 eV": 41, "1.25 eV": 33, "1.5 eV": 26, "2 eV": 20, "3 eV": 18, "5 eV": 17}, "plasmonic_quality_−ε1/ε2_at_633_nm": 0.06, "colour_CIELAB": {"L*": 78, "a*": 1, "b*": 2, "C*": 2}, "sunlight_absorbed_by_an_opaque_piece_percent": 37, "daylight_through_a_10_nm_film_percent": 22, "width_of_hyperbolic_range_eV": 0.0, "absorption_of_a_small_sphere_in_water_um2_per_um3": {"400 to 700 nm": 12, "700 to 1350 nm": 4.4}, "mean_interband_ε2_from_800_to_2500_nm": 33}, "ground_state": {"method": "r²SCAN", "program": "dft", "energy_above_hull_meV_per_atom": 0, "magnetic_order": "none"}, "notes_on_the_results": {"notes": ["The DFT code found the electrons' ground state again for the spectrum, with its own PAW datasets, at the structure that an earlier build had relaxed. Since the spectrum nears the absorption edge of a shell in those datasets' cores, the DFT code then generated new datasets on the fly, with more valence electrons, and repeated the SCF. The spectrum is from those. The spectrum's ε₁ includes, at each photon energy, the part from the empty bands above those that are summed, and from the atoms' cores where their datasets allow that.", "The free electrons' plasma energy is 6.64 eV (7.2 along a, 6.9 along b and 5.7 along c). The plasmon is given for light polarised along a, where the crystal conducts best. That polarisation's ε₁ first rises through zero at 2.05 eV, but with an ε₂ of 21 that is too damped to count as a plasmon. The lowest zero that is sharp, or has little loss, is the plasmon at 21.66 eV.", "Up to 8 eV, the mean ε₂ of the transitions between bands has local peaks of 42 at 1.0 eV and 21 at 5.5 eV. For light polarised along a, the ε₂ of the transitions between bands is already over 1 at 0.3 eV, the lowest energy that is looked at, so no onset is given. A clear window, in which it stays under 1 just above the plasmon, is looked for only where the plasmon lies under 5 eV.", "The absorption of a small sphere of it in water has no strong, clear peak between 0.5 and 5 eV, but rises to 27 μm² per μm³ by 5 eV. The sphere's plasmon needs ε₁ near −3.5 and a small ε₂.", "From 0.86 eV to 1.06 eV, ε₁ is negative for one polarisation and positive for another, and that is the widest of several such stretches. But to count as hyperbolic it has to be larger in size than ε₂ in both, and no such range is 0.05 eV wide. Within that stretch it comes nearest at 0.96 eV, where ε is −28 + 37i along a, −39 + 46i along b and 11 + 51i along c."]}, "run_times": {"this_property": ["r²SCAN single point with independent-particle optics (4 atoms, 960 k-points, 42 empty bands, k·p interpolation between 480 of the k-points): 88 s on 16 vCPUs (Intel Xeon)."]}}